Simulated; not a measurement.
{"material": "amorphous Al₀.₈In₀.₂O₁.₅ on 4H-SiC", "family": "amorphous insulators on GaN and silicon carbide", "design": {"channel": "4H-SiC", "host": "Al", "guest": "In", "share": 0.2, "nitrogen": 0}, "what": "one periodic stack of amorphous Al₀.₈In₀.₂O₁.₅ and 4H-SiC(0001), with two interfaces", "formula": "Al37In9C120H24O81Si120", "method": "Quenched from the melt with the learned potential PET-MAD, and partly relaxed in r²SCAN with the channel's inner planes held. The barriers use this stack's line-up, HSE06 edges for the channel, and dielectric-dependent PBE0 edges for the vibrating glass. The channel is two mirrored halves, whose backs are capped with hydrogen and face each other across a gap.", "check_against_measurements": {"summary": "Barriers for holes were compared with 18 photoemission values from three groups, mostly of simple oxides on GaN. A change of insulator within one group's values was 0.63 eV off, against 1.03 eV for predicting no change, but among the metal oxides alone it was hardly better than predicting no change. Barriers for electrons failed the same check (1.6 eV off, no better than no change), and oxynitrides, the interface's own dipole and the other properties are unchecked.", "properties": {"barrier for holes": {"bar": "missed, with an error in a change of 0.63 eV, where 0.5 was allowed and predicting no change gives 1.03", "least_change_taken_as_resolved": "0.65 eV"}}, "failed": {"barrier for electrons": "an error in a change of 1.63 eV, against a bar of 0.50 and 1.60 for predicting no change"}}, "known_limit": "Against 12 measured cases on GaN and SiC, ten of this method's conduction edges were within about 0.8 eV, as often high as low. MgO's was about 3 eV too low, and that of an oxide of Al and Ti 1.5 eV too high. So a change in the barrier for electrons between insulators was no better than predicting none.", "caveats": ["By our own rule, a cell is partly crystallised if its cations' strongest Bragg peak is over half a perfect crystal's. Glassy ones have 0.15 to 0.4 of it, and some lie between.", "The hybrid's gaps of these glasses can miss those of real films by about 2 eV either way. Silica's is 9.9 eV against a measured 8.9 (Afanas'ev and Stesmans, 2000), and MgO's barriers on GaN are 2.3 eV for holes and 0.1 for electrons, against a measured 1.2 and 2.8 (Supardan and colleagues, 2019)."], "against_photoemission": "This very pair wasn't compared. In the check's Al₂O₃ on 4H-SiC, the insulator's conduction edge over the channel's valence edge is 0.82 eV below one group's measured value, and the barrier for holes is 0.71 eV above one group's measured value. This design may miss by another amount.", "quench_ps": 13.8, "partly_crystallised": false, "strongest_bragg_peak_of_the_cations": 0.359, "barriers_ev": {"electrons": -0.828, "holes": 3.266}, "r2scan_gap_at_one_k_point_ev": 1.412, "largest_force_left_ev_angstrom": 0.13, "structure_from_learned_potential": {"lattice_angstrom": [[9.228, 5.328, 0.0], [-9.228, 5.328, 0.0], [0.0, 0.0, 44.952]], "sites_fractional": [["Si", 0.9972, 0.5029, 0.6096], ["Si", 0.1661, 0.833, 0.6096], ["Si", 0.0026, 0.0033, 0.6103], ["Si", 0.1737, 0.3446, 0.6118], ["Si", 0.3292, 0.6704, 0.6084], ["Si", 0.3334, 0.1651, 0.6105], ["Si", 0.4977, 0.509, 0.6094], ["Si", 0.6716, 0.8397, 0.6089], ["Si", 0.5057, 0.0014, 0.6082], ["Si", 0.6642, 0.3324, 0.6107], ["Si", 0.828, 0.6683, 0.6103], ["Si", 0.8393, 0.1739, 0.6108], ["C", 0.1632, 0.6686, 0.5949], ["C", 0.3346, 0.0, 0.5958], ["C", 0.1699, 0.1718, 0.597], ["C", 0.3341, 0.5065, 0.5946], ["C", 0.5011, 0.8342, 0.5953], ["C", 0.4983, 0.3364, 0.5976], ["C", 0.6667, 0.6706, 0.595], ["C", 0.8376, 0.0062, 0.5959], ["C", 0.6701, 0.1709, 0.5955], ["C", 0.8291, 0.5005, 0.5966], ["C", 0.999, 0.8334, 0.5963], ["C", 0.0038, 0.3392, 0.5964], ["Si", 0.1658, 0.6668, 0.5533], ["Si", 0.3331, 0.9999, 0.5537], ["Si", 0.1674, 0.1679, 0.5544], ["Si", 0.3332, 0.5009, 0.5534], ["Si", 0.5002, 0.8331, 0.5534], ["Si", 0.4993, 0.3337, 0.5543], ["Si", 0.6666, 0.6673, 0.5534], ["Si", 0.8344, 0.0014, 0.5539], ["Si", 0.6678, 0.1678, 0.5537], ["Si", 0.8322, 0.4997, 0.5541], ["Si", 0.9996, 0.833, 0.554], ["Si", 0.0009, 0.3343, 0.5542], ["C", 0.1667, 0.5, 0.5397], ["C", 0.3333, 0.8333, 0.5397], ["C", 0.1667, 1.0, 0.5397], ["C", 0.3333, 0.3333, 0.5397], ["C", 0.5, 0.6667, 0.5397], ["C", 0.5, 0.1667, 0.5397], ["C", 0.6667, 0.5, 0.5397], ["C", 0.8333, 0.8333, 0.5397], ["C", 0.6667, 1.0, 0.5397], ["C", 0.8333, 0.3333, 0.5397], ["C", 0.0, 0.6667, 0.5397], ["C", 0.0, 0.1667, 0.5397], ["Si", 0.1667, 0.5, 0.4976], ["Si", 0.3333, 0.8333, 0.4976], ["Si", 0.1667, 1.0, 0.4976], ["Si", 0.3333, 0.3333, 0.4976], ["Si", 0.5, 0.6667, 0.4976], ["Si", 0.5, 0.1667, 0.4976], ["Si", 0.6667, 0.5, 0.4976], ["Si", 0.8333, 0.8333, 0.4976], ["Si", 0.6667, 1.0, 0.4976], ["Si", 0.8333, 0.3333, 0.4976], ["Si", 0.0, 0.6667, 0.4976], ["Si", 0.0, 0.1667, 0.4976], ["C", 0.1667, 0.6667, 0.4836], ["C", 0.3333, 0.0, 0.4836], ["C", 0.1667, 0.1667, 0.4836], ["C", 0.3333, 0.5, 0.4836], ["C", 0.5, 0.8333, 0.4836], ["C", 0.5, 0.3333, 0.4836], ["C", 0.6667, 0.6667, 0.4836], ["C", 0.8333, 0.0, 0.4836], ["C", 0.6667, 0.1667, 0.4836], ["C", 0.8333, 0.5, 0.4836], ["C", 0.0, 0.8333, 0.4836], ["C", 0.0, 0.3333, 0.4836], ["Si", 0.1667, 0.6667, 0.4416], ["Si", 0.3333, 0.0, 0.4416], ["Si", 0.1667, 0.1667, 0.4416], ["Si", 0.3333, 0.5, 0.4416], ["Si", 0.5, 0.8333, 0.4416], ["Si", 0.5, 0.3333, 0.4416], ["Si", 0.6667, 0.6667, 0.4416], ["Si", 0.8333, 0.0, 0.4416], ["Si", 0.6667, 0.1667, 0.4416], ["Si", 0.8333, 0.5, 0.4416], ["Si", 0.0, 0.8333, 0.4416], ["Si", 0.0, 0.3333, 0.4416], ["C", 1.0, 0.5, 0.4277], ["C", 0.1667, 0.8333, 0.4277], ["C", 0.0, 0.0, 0.4277], ["C", 0.1667, 0.3333, 0.4277], ["C", 0.3333, 0.6667, 0.4277], ["C", 0.3333, 0.1667, 0.4277], ["C", 0.5, 0.5, 0.4277], ["C", 0.6667, 0.8333, 0.4277], ["C", 0.5, 1.0, 0.4277], ["C", 0.6667, 0.3333, 0.4277], ["C", 0.8333, 0.6667, 0.4277], ["C", 0.8333, 0.1667, 0.4277], ["Si", 1.0, 0.5, 0.3856], ["Si", 0.1667, 0.8333, 0.3856], ["Si", 0.0, 0.0, 0.3856], ["Si", 0.1667, 0.3333, 0.3856], ["Si", 0.3333, 0.6667, 0.3856], ["Si", 0.3333, 0.1667, 0.3856], ["Si", 0.5, 0.5, 0.3856], ["Si", 0.6667, 0.8333, 0.3856], ["Si", 0.5, 1.0, 0.3856], ["Si", 0.6667, 0.3333, 0.3856], ["Si", 0.8333, 0.6667, 0.3856], ["Si", 0.8333, 0.1667, 0.3856], ["C", 0.1667, 0.6667, 0.3716], ["C", 0.3333, 0.0, 0.3716], ["C", 0.1667, 0.1667, 0.3716], ["C", 0.3333, 0.5, 0.3716], ["C", 0.5, 0.8333, 0.3716], ["C", 0.5, 0.3333, 0.3716], ["C", 0.6667, 0.6667, 0.3716], ["C", 0.8333, 0.0, 0.3716], ["C", 0.6667, 0.1667, 0.3716], ["C", 0.8333, 0.5, 0.3716], ["C", 0.0, 0.8333, 0.3716], ["C", 0.0, 0.3333, 0.3716], ["H", 0.1667, 0.6667, 0.3478], ["H", 0.3333, 0.0, 0.3478], ["H", 0.1667, 0.1667, 0.3478], ["H", 0.3333, 0.5, 0.3478], ["H", 0.5, 0.8333, 0.3478], ["H", 0.5, 0.3333, 0.3478], ["H", 0.6667, 0.6667, 0.3478], ["H", 0.8333, 0.0, 0.3478], ["H", 0.6667, 0.1667, 0.3478], ["H", 0.8333, 0.5, 0.3478], ["H", 0.0, 0.8333, 0.3478], ["H", 0.0, 0.3333, 0.3478], ["Si", 0.9961, 0.4981, 0.0006], ["Si", 0.1647, 0.8372, 0.9989], ["Si", 0.0014, 0.0069, 0.9997], ["Si", 0.1653, 0.3396, 0.9988], ["Si", 0.3347, 0.6702, 0.9996], ["Si", 0.3331, 0.1672, 0.9993], ["Si", 0.4984, 0.4994, 0.9994], ["Si", 0.6655, 0.8385, 0.9971], ["Si", 0.5008, 0.0029, 0.9999], ["Si", 0.6671, 0.3351, 0.0023], ["Si", 0.8384, 0.6731, 0.0007], ["Si", 0.8336, 0.1689, 0.0002], ["C", 0.1646, 0.6687, 0.0129], ["C", 0.332, 0.0009, 0.0137], ["C", 0.1691, 0.1732, 0.013], ["C", 0.3328, 0.5017, 0.0134], ["C", 0.5007, 0.836, 0.0134], ["C", 0.4984, 0.333, 0.0141], ["C", 0.667, 0.6701, 0.0122], ["C", 0.8326, 0.0015, 0.0132], ["C", 0.6679, 0.1684, 0.0147], ["C", 0.8334, 0.5036, 0.0148], ["C", 0.0015, 0.8398, 0.0142], ["C", 0.9999, 0.3345, 0.0146], ["Si", 0.1664, 0.6673, 0.0554], ["Si", 0.3329, 0.9999, 0.0557], ["Si", 0.1674, 0.1683, 0.0555], ["Si", 0.3329, 0.4999, 0.0556], ["Si", 0.5004, 0.8337, 0.0555], ["Si", 0.4992, 0.3329, 0.056], ["Si", 0.6666, 0.6677, 0.0551], ["Si", 0.8328, 0.9998, 0.0555], ["Si", 0.667, 0.1667, 0.0563], ["Si", 0.8335, 0.5007, 0.0564], ["Si", 0.0004, 0.8347, 0.056], ["Si", 0.0002, 0.3334, 0.0562], ["C", 0.1667, 0.5, 0.0699], ["C", 0.3333, 0.8333, 0.0699], ["C", 0.1667, 1.0, 0.0699], ["C", 0.3333, 0.3333, 0.0699], ["C", 0.5, 0.6667, 0.0699], ["C", 0.5, 0.1667, 0.0699], ["C", 0.6667, 0.5, 0.0699], ["C", 0.8333, 0.8333, 0.0699], ["C", 0.6667, 1.0, 0.0699], ["C", 0.8333, 0.3333, 0.0699], ["C", 0.0, 0.6667, 0.0699], ["C", 0.0, 0.1667, 0.0699], ["Si", 0.1667, 0.5, 0.112], ["Si", 0.3333, 0.8333, 0.112], ["Si", 0.1667, 1.0, 0.112], ["Si", 0.3333, 0.3333, 0.112], ["Si", 0.5, 0.6667, 0.112], ["Si", 0.5, 0.1667, 0.112], ["Si", 0.6667, 0.5, 0.112], ["Si", 0.8333, 0.8333, 0.112], ["Si", 0.6667, 1.0, 0.112], ["Si", 0.8333, 0.3333, 0.112], ["Si", 0.0, 0.6667, 0.112], ["Si", 0.0, 0.1667, 0.112], ["C", 0.1667, 0.6667, 0.1261], ["C", 0.3333, 0.0, 0.1261], ["C", 0.1667, 0.1667, 0.1261], ["C", 0.3333, 0.5, 0.1261], ["C", 0.5, 0.8333, 0.1261], ["C", 0.5, 0.3333, 0.1261], ["C", 0.6667, 0.6667, 0.1261], ["C", 0.8333, 0.0, 0.1261], ["C", 0.6667, 0.1667, 0.1261], ["C", 0.8333, 0.5, 0.1261], ["C", 0.0, 0.8333, 0.1261], ["C", 0.0, 0.3333, 0.1261], ["Si", 0.1667, 0.6667, 0.168], ["Si", 0.3333, 0.0, 0.168], ["Si", 0.1667, 0.1667, 0.168], ["Si", 0.3333, 0.5, 0.168], ["Si", 0.5, 0.8333, 0.168], ["Si", 0.5, 0.3333, 0.168], ["Si", 0.6667, 0.6667, 0.168], ["Si", 0.8333, 0.0, 0.168], ["Si", 0.6667, 0.1667, 0.168], ["Si", 0.8333, 0.5, 0.168], ["Si", 0.0, 0.8333, 0.168], ["Si", 0.0, 0.3333, 0.168], ["C", 1.0, 0.5, 0.1819], ["C", 0.1667, 0.8333, 0.1819], ["C", 0.0, 0.0, 0.1819], ["C", 0.1667, 0.3333, 0.1819], ["C", 0.3333, 0.6667, 0.1819], ["C", 0.3333, 0.1667, 0.1819], ["C", 0.5, 0.5, 0.1819], ["C", 0.6667, 0.8333, 0.1819], ["C", 0.5, 1.0, 0.1819], ["C", 0.6667, 0.3333, 0.1819], ["C", 0.8333, 0.6667, 0.1819], ["C", 0.8333, 0.1667, 0.1819], ["Si", 1.0, 0.5, 0.224], ["Si", 0.1667, 0.8333, 0.224], ["Si", 0.0, 0.0, 0.224], ["Si", 0.1667, 0.3333, 0.224], ["Si", 0.3333, 0.6667, 0.224], ["Si", 0.3333, 0.1667, 0.224], ["Si", 0.5, 0.5, 0.224], ["Si", 0.6667, 0.8333, 0.224], ["Si", 0.5, 1.0, 0.224], ["Si", 0.6667, 0.3333, 0.224], ["Si", 0.8333, 0.6667, 0.224], ["Si", 0.8333, 0.1667, 0.224], ["C", 0.1667, 0.6667, 0.2381], ["C", 0.3333, 0.0, 0.2381], ["C", 0.1667, 0.1667, 0.2381], ["C", 0.3333, 0.5, 0.2381], ["C", 0.5, 0.8333, 0.2381], ["C", 0.5, 0.3333, 0.2381], ["C", 0.6667, 0.6667, 0.2381], ["C", 0.8333, 0.0, 0.2381], ["C", 0.6667, 0.1667, 0.2381], ["C", 0.8333, 0.5, 0.2381], ["C", 0.0, 0.8333, 0.2381], ["C", 0.0, 0.3333, 0.2381], ["H", 0.1667, 0.6667, 0.2619], ["H", 0.3333, 0.0, 0.2619], ["H", 0.1667, 0.1667, 0.2619], ["H", 0.3333, 0.5, 0.2619], ["H", 0.5, 0.8333, 0.2619], ["H", 0.5, 0.3333, 0.2619], ["H", 0.6667, 0.6667, 0.2619], ["H", 0.8333, 0.0, 0.2619], ["H", 0.6667, 0.1667, 0.2619], ["H", 0.8333, 0.5, 0.2619], ["H", 0.0, 0.8333, 0.2619], ["H", 0.0, 0.3333, 0.2619], ["O", 0.8073, 0.1334, 0.8332], ["O", 0.9199, 0.9375, 0.7956], ["O", 0.3328, 0.1517, 0.9619], ["O", 0.195, 0.5477, 0.692], ["O", 0.0389, 0.2327, 0.704], ["O", 0.147, 0.8433, 0.9624], ["Al", 0.0533, 0.9511, 0.8213], ["In", 0.035, 0.4737, 0.8902], ["O", 0.0956, 0.1175, 0.9137], ["Al", 0.5107, 0.449, 0.8379], ["Al", 0.6321, 0.3029, 0.8816], ["O", 0.1741, 0.1535, 0.7508], ["Al", 0.6633, 0.6443, 0.8789], ["O", 0.5853, 0.0209, 0.7437], ["O", 0.1948, 0.6492, 0.8021], ["O", 0.738, 0.0199, 0.696], ["Al", 0.9079, 0.3336, 0.8367], ["O", 0.7908, 0.3176, 0.8669], ["O", 0.8558, 0.1725, 0.7519], ["O", 0.0182, 0.0327, 0.9634], ["Al", 0.097, 0.5062, 0.7778], ["O", 0.524, 0.6239, 0.8548], ["O", 0.5999, 0.4488, 0.876], ["Al", 0.4057, 0.9715, 0.8856], ["O", 0.8504, 0.1869, 0.6464], ["O", 0.6502, 0.3175, 0.648], ["O", 0.6224, 0.68, 0.9135], ["O", 0.0499, 0.333, 0.8584], ["O", 0.4927, 0.4854, 0.9634], ["Al", 0.4994, 0.4198, 0.7101], ["O", 0.857, 0.6776, 0.9641], ["In", 0.6587, 0.4347, 0.7813], ["O", 0.8444, 0.1807, 0.9635], ["O", 0.3353, 0.1337, 0.6479], ["O", 0.8365, 0.3288, 0.7011], ["Al", 0.0862, 0.7012, 0.7339], ["O", 0.0276, 0.8494, 0.915], ["In", 0.8163, 0.5041, 0.6775], ["O", 0.4521, 0.9145, 0.7994], ["O", 0.7987, 0.6595, 0.6468], ["O", 0.6804, 0.8444, 0.6452], ["Al", 0.418, 0.9019, 0.7597], ["O", 0.2176, 0.0289, 0.801], ["Al", 0.0548, 0.0852, 0.7191], ["Al", 0.6444, 0.6817, 0.6667], ["O", 0.8424, 0.7496, 0.8679], ["O", 0.1449, 0.0117, 0.7007], ["O", 0.464, 0.3072, 0.8086], ["Al", 0.8887, 0.8334, 0.7623], ["O", 0.5096, 0.7246, 0.6847], ["Al", 0.8458, 0.331, 0.741], ["O", 0.2033, 0.3786, 0.6466], ["Al", 0.1582, 0.9862, 0.664], ["O", 0.2903, 0.8841, 0.8542], ["Al", 0.8785, 0.6424, 0.8429], ["Al", 0.1838, 0.4114, 0.7155], ["O", 0.0572, 0.0441, 0.8551], ["Al", 0.6449, 0.8548, 0.9227], ["In", 0.2991, 0.3366, 0.7789], ["Al", 0.2049, 0.5352, 0.9408], ["O", 0.8133, 0.9635, 0.9017], ["O", 0.9234, 0.2786, 0.9158], ["Al", 0.0046, 0.6915, 0.9367], ["O", 0.5073, 0.0176, 0.9641], ["Al", 0.3392, 0.5308, 0.8722], ["O", 0.523, 0.0069, 0.6443], ["Al", 0.8171, 0.3357, 0.9417], ["O", 0.1671, 0.8307, 0.6475], ["Al", 0.5005, 0.1572, 0.6676], ["Al", 0.1434, 0.6512, 0.6683], ["Al", 0.9734, 0.9503, 0.8916], ["In", 0.7633, 0.1091, 0.8806], ["Al", 0.3404, 0.5431, 0.6686], ["O", 0.982, 0.4817, 0.9641], ["O", 0.2819, 0.639, 0.8538], ["O", 0.6084, 0.8069, 0.7548], ["In", 0.9139, 0.138, 0.7934], ["O", 0.6737, 0.3028, 0.7509], ["O", 0.0329, 0.7777, 0.8251], ["O", 0.3346, 0.0257, 0.9154], ["O", 0.712, 0.5272, 0.8243], ["In", 0.4153, 0.7149, 0.8158], ["O", 0.3457, 0.4284, 0.7001], ["Al", 0.5283, 0.1397, 0.7276], ["O", 0.884, 0.9501, 0.7349], ["O", 0.9821, 0.5179, 0.75], ["In", 0.6712, 0.5346, 0.9399], ["O", 0.3054, 0.6707, 0.6448], ["O", 0.2536, 0.4913, 0.9063], ["O", 0.3326, 0.6629, 0.9638], ["O", 0.1286, 0.2371, 0.8092], ["O", 0.1488, 0.3484, 0.961], ["O", 0.0214, 0.9998, 0.6459], ["O", 0.5529, 0.9348, 0.8982], ["O", 0.1286, 0.6363, 0.9211], ["Al", 0.7249, 0.9805, 0.7358], ["O", 0.5065, 0.2622, 0.7016], ["Al", 0.141, 0.2394, 0.8483], ["O", 0.6651, 0.8525, 0.9611], ["Al", 0.1649, 0.008, 0.9371], ["O", 0.4941, 0.5374, 0.6456], ["O", 0.38, 0.0532, 0.7538], ["O", 0.4882, 0.0264, 0.694], ["O", 0.5042, 0.1395, 0.8632], ["O", 0.7482, 0.6546, 0.7666], ["Al", 0.476, 0.131, 0.9419], ["Al", 0.8749, 0.1971, 0.6843], ["Al", 0.1625, 0.7104, 0.8374], ["O", 0.4626, 0.566, 0.7966], ["O", 0.1885, 0.435, 0.7555], ["O", 0.6299, 0.2312, 0.9171], ["O", 0.4943, 0.4494, 0.7498], ["O", 0.9494, 0.3699, 0.799], ["O", 0.9885, 0.558, 0.8508], ["O", 0.3245, 0.3705, 0.8543], ["Al", 0.5738, 0.6375, 0.7633], ["O", 0.0276, 0.6689, 0.6963], ["O", 0.8407, 0.5118, 0.9202], ["In", 0.4064, 0.0656, 0.8216], ["O", 0.0527, 0.8336, 0.7534], ["Al", 0.5683, 0.9159, 0.6758], ["Al", 0.2051, 0.0113, 0.7611], ["Al", 0.0067, 0.1819, 0.9404], ["O", 0.2637, 0.7593, 0.7443], ["O", 0.6623, 0.5656, 0.6953], ["O", 0.6698, 0.3335, 0.9655], ["O", 0.9928, 0.5228, 0.646]]}, "structure_after_r2scan": {"lattice_angstrom": [[9.228, 5.328, 0.0], [-9.228, 5.328, 0.0], [0.0, 0.0, 44.952]], "sites_fractional": [["Si", 0.9966, 0.4991, 0.6094], ["Si", 0.1655, 0.8294, 0.6096], ["Si", 0.0021, 0.9999, 0.6103], ["Si", 0.1728, 0.3402, 0.6115], ["Si", 0.3288, 0.6667, 0.6084], ["Si", 0.3326, 0.1612, 0.6106], ["Si", 0.4969, 0.5044, 0.6091], ["Si", 0.6696, 0.8357, 0.6089], ["Si", 0.505, 0.998, 0.6079], ["Si", 0.6633, 0.3284, 0.6108], ["Si", 0.8276, 0.6652, 0.6104], ["Si", 0.8385, 0.1697, 0.6106], ["C", 0.163, 0.6653, 0.595], ["C", 0.3341, 0.997, 0.5958], ["C", 0.1692, 0.1685, 0.5971], ["C", 0.3335, 0.5032, 0.5946], ["C", 0.4999, 0.8309, 0.5952], ["C", 0.4978, 0.3328, 0.5977], ["C", 0.666, 0.6674, 0.5951], ["C", 0.8363, 0.0022, 0.5961], ["C", 0.6695, 0.1677, 0.5956], ["C", 0.8285, 0.4975, 0.5968], ["C", 0.9985, 0.8304, 0.5964], ["C", 0.0029, 0.3357, 0.5964], ["Si", 0.1658, 0.6663, 0.5533], ["Si", 0.333, 0.9993, 0.5537], ["Si", 0.1674, 0.1674, 0.5544], ["Si", 0.3332, 0.5005, 0.5533], ["Si", 0.4999, 0.8324, 0.5534], ["Si", 0.4992, 0.3329, 0.5543], ["Si", 0.6666, 0.6669, 0.5535], ["Si", 0.8343, 0.0007, 0.554], ["Si", 0.6678, 0.1674, 0.5537], ["Si", 0.832, 0.4991, 0.5541], ["Si", 0.9994, 0.8324, 0.554], ["Si", 0.0008, 0.3337, 0.5542], ["C", 0.1667, 0.5, 0.5397], ["C", 0.3333, 0.8333, 0.5397], ["C", 0.1667, 1.0, 0.5397], ["C", 0.3333, 0.3333, 0.5397], ["C", 0.5, 0.6667, 0.5397], ["C", 0.5, 0.1667, 0.5397], ["C", 0.6667, 0.5, 0.5397], ["C", 0.8333, 0.8333, 0.5397], ["C", 0.6667, 1.0, 0.5397], ["C", 0.8333, 0.3333, 0.5397], ["C", 0.0, 0.6667, 0.5397], ["C", 0.0, 0.1667, 0.5397], ["Si", 0.1667, 0.5, 0.4976], ["Si", 0.3333, 0.8333, 0.4976], ["Si", 0.1667, 1.0, 0.4976], ["Si", 0.3333, 0.3333, 0.4976], ["Si", 0.5, 0.6667, 0.4976], ["Si", 0.5, 0.1667, 0.4976], ["Si", 0.6667, 0.5, 0.4976], ["Si", 0.8333, 0.8333, 0.4976], ["Si", 0.6667, 1.0, 0.4976], ["Si", 0.8333, 0.3333, 0.4976], ["Si", 0.0, 0.6667, 0.4976], ["Si", 0.0, 0.1667, 0.4976], ["C", 0.1667, 0.6667, 0.4836], ["C", 0.3333, 0.0, 0.4836], ["C", 0.1667, 0.1667, 0.4836], ["C", 0.3333, 0.5, 0.4836], ["C", 0.5, 0.8333, 0.4836], ["C", 0.5, 0.3333, 0.4836], ["C", 0.6667, 0.6667, 0.4836], ["C", 0.8333, 0.0, 0.4836], ["C", 0.6667, 0.1667, 0.4836], ["C", 0.8333, 0.5, 0.4836], ["C", 0.0, 0.8333, 0.4836], ["C", 0.0, 0.3333, 0.4836], ["Si", 0.1667, 0.6667, 0.4416], ["Si", 0.3333, 0.0, 0.4416], ["Si", 0.1667, 0.1667, 0.4416], ["Si", 0.3333, 0.5, 0.4416], ["Si", 0.5, 0.8333, 0.4416], ["Si", 0.5, 0.3333, 0.4416], ["Si", 0.6667, 0.6667, 0.4416], ["Si", 0.8333, 0.0, 0.4416], ["Si", 0.6667, 0.1667, 0.4416], ["Si", 0.8333, 0.5, 0.4416], ["Si", 0.0, 0.8333, 0.4416], ["Si", 0.0, 0.3333, 0.4416], ["C", 1.0, 0.5, 0.4277], ["C", 0.1667, 0.8333, 0.4277], ["C", 0.0, 0.0, 0.4277], ["C", 0.1667, 0.3333, 0.4277], ["C", 0.3333, 0.6667, 0.4277], ["C", 0.3333, 0.1667, 0.4277], ["C", 0.5, 0.5, 0.4277], ["C", 0.6667, 0.8333, 0.4277], ["C", 0.5, 1.0, 0.4277], ["C", 0.6667, 0.3333, 0.4277], ["C", 0.8333, 0.6667, 0.4277], ["C", 0.8333, 0.1667, 0.4277], ["Si", 1.0, 0.5, 0.3856], ["Si", 0.1667, 0.8333, 0.3856], ["Si", 0.0, 0.0, 0.3856], ["Si", 0.1667, 0.3333, 0.3856], ["Si", 0.3333, 0.6667, 0.3856], ["Si", 0.3333, 0.1667, 0.3856], ["Si", 0.5, 0.5, 0.3856], ["Si", 0.6667, 0.8333, 0.3856], ["Si", 0.5, 1.0, 0.3856], ["Si", 0.6667, 0.3333, 0.3856], ["Si", 0.8333, 0.6667, 0.3856], ["Si", 0.8333, 0.1667, 0.3856], ["C", 0.1667, 0.6667, 0.3716], ["C", 0.3333, 0.0, 0.3716], ["C", 0.1667, 0.1667, 0.3716], ["C", 0.3333, 0.5, 0.3716], ["C", 0.5, 0.8333, 0.3716], ["C", 0.5, 0.3333, 0.3716], ["C", 0.6667, 0.6667, 0.3716], ["C", 0.8333, 0.0, 0.3716], ["C", 0.6667, 0.1667, 0.3716], ["C", 0.8333, 0.5, 0.3716], ["C", 0.0, 0.8333, 0.3716], ["C", 0.0, 0.3333, 0.3716], ["H", 0.1667, 0.6667, 0.3478], ["H", 0.3333, 0.0, 0.3478], ["H", 0.1667, 0.1667, 0.3478], ["H", 0.3333, 0.5, 0.3478], ["H", 0.5, 0.8333, 0.3478], ["H", 0.5, 0.3333, 0.3478], ["H", 0.6667, 0.6667, 0.3478], ["H", 0.8333, 0.0, 0.3478], ["H", 0.6667, 0.1667, 0.3478], ["H", 0.8333, 0.5, 0.3478], ["H", 0.0, 0.8333, 0.3478], ["H", 0.0, 0.3333, 0.3478], ["Si", 0.9955, 0.4961, 0.0009], ["Si", 0.1642, 0.8326, 0.9994], ["Si", 0.0005, 0.0031, 0.0], ["Si", 0.1647, 0.3361, 0.9991], ["Si", 0.3346, 0.667, 0.9996], ["Si", 0.3322, 0.1627, 0.999], ["Si", 0.4978, 0.4961, 0.9993], ["Si", 0.6653, 0.8344, 0.997], ["Si", 0.5002, 0.9992, 0.0002], ["Si", 0.6667, 0.3321, 0.0024], ["Si", 0.8372, 0.6687, 0.0007], ["Si", 0.8328, 0.1664, 0.0008], ["C", 0.1649, 0.6656, 0.013], ["C", 0.3315, 0.9976, 0.0137], ["C", 0.1688, 0.17, 0.0128], ["C", 0.3325, 0.4989, 0.0134], ["C", 0.5006, 0.833, 0.0133], ["C", 0.4977, 0.3296, 0.0138], ["C", 0.6665, 0.667, 0.0121], ["C", 0.8319, 0.9986, 0.0131], ["C", 0.6669, 0.1656, 0.0148], ["C", 0.8326, 0.5006, 0.0151], ["C", 0.0007, 0.8364, 0.0141], ["C", 0.9996, 0.3327, 0.0146], ["Si", 0.1664, 0.6667, 0.0556], ["Si", 0.3327, 0.9993, 0.0557], ["Si", 0.1676, 0.1678, 0.0555], ["Si", 0.3329, 0.4993, 0.0556], ["Si", 0.5004, 0.8331, 0.0555], ["Si", 0.4989, 0.3321, 0.0559], ["Si", 0.6666, 0.6671, 0.0551], ["Si", 0.8326, 0.9992, 0.0555], ["Si", 0.6668, 0.1662, 0.0564], ["Si", 0.8333, 0.5001, 0.0565], ["Si", 0.0, 0.834, 0.056], ["Si", 0.0002, 0.3332, 0.0562], ["C", 0.1667, 0.5, 0.0699], ["C", 0.3333, 0.8333, 0.0699], ["C", 0.1667, 1.0, 0.0699], ["C", 0.3333, 0.3333, 0.0699], ["C", 0.5, 0.6667, 0.0699], ["C", 0.5, 0.1667, 0.0699], ["C", 0.6667, 0.5, 0.0699], ["C", 0.8333, 0.8333, 0.0699], ["C", 0.6667, 1.0, 0.0699], ["C", 0.8333, 0.3333, 0.0699], ["C", 0.0, 0.6667, 0.0699], ["C", 0.0, 0.1667, 0.0699], ["Si", 0.1667, 0.5, 0.112], ["Si", 0.3333, 0.8333, 0.112], ["Si", 0.1667, 1.0, 0.112], ["Si", 0.3333, 0.3333, 0.112], ["Si", 0.5, 0.6667, 0.112], ["Si", 0.5, 0.1667, 0.112], ["Si", 0.6667, 0.5, 0.112], ["Si", 0.8333, 0.8333, 0.112], ["Si", 0.6667, 1.0, 0.112], ["Si", 0.8333, 0.3333, 0.112], ["Si", 0.0, 0.6667, 0.112], ["Si", 0.0, 0.1667, 0.112], ["C", 0.1667, 0.6667, 0.1261], ["C", 0.3333, 0.0, 0.1261], ["C", 0.1667, 0.1667, 0.1261], ["C", 0.3333, 0.5, 0.1261], ["C", 0.5, 0.8333, 0.1261], ["C", 0.5, 0.3333, 0.1261], ["C", 0.6667, 0.6667, 0.1261], ["C", 0.8333, 0.0, 0.1261], ["C", 0.6667, 0.1667, 0.1261], ["C", 0.8333, 0.5, 0.1261], ["C", 0.0, 0.8333, 0.1261], ["C", 0.0, 0.3333, 0.1261], ["Si", 0.1667, 0.6667, 0.168], ["Si", 0.3333, 0.0, 0.168], ["Si", 0.1667, 0.1667, 0.168], ["Si", 0.3333, 0.5, 0.168], ["Si", 0.5, 0.8333, 0.168], ["Si", 0.5, 0.3333, 0.168], ["Si", 0.6667, 0.6667, 0.168], ["Si", 0.8333, 0.0, 0.168], ["Si", 0.6667, 0.1667, 0.168], ["Si", 0.8333, 0.5, 0.168], ["Si", 0.0, 0.8333, 0.168], ["Si", 0.0, 0.3333, 0.168], ["C", 1.0, 0.5, 0.1819], ["C", 0.1667, 0.8333, 0.1819], ["C", 0.0, 0.0, 0.1819], ["C", 0.1667, 0.3333, 0.1819], ["C", 0.3333, 0.6667, 0.1819], ["C", 0.3333, 0.1667, 0.1819], ["C", 0.5, 0.5, 0.1819], ["C", 0.6667, 0.8333, 0.1819], ["C", 0.5, 1.0, 0.1819], ["C", 0.6667, 0.3333, 0.1819], ["C", 0.8333, 0.6667, 0.1819], ["C", 0.8333, 0.1667, 0.1819], ["Si", 1.0, 0.5, 0.224], ["Si", 0.1667, 0.8333, 0.224], ["Si", 0.0, 0.0, 0.224], ["Si", 0.1667, 0.3333, 0.224], ["Si", 0.3333, 0.6667, 0.224], ["Si", 0.3333, 0.1667, 0.224], ["Si", 0.5, 0.5, 0.224], ["Si", 0.6667, 0.8333, 0.224], ["Si", 0.5, 1.0, 0.224], ["Si", 0.6667, 0.3333, 0.224], ["Si", 0.8333, 0.6667, 0.224], ["Si", 0.8333, 0.1667, 0.224], ["C", 0.1667, 0.6667, 0.2381], ["C", 0.3333, 0.0, 0.2381], ["C", 0.1667, 0.1667, 0.2381], ["C", 0.3333, 0.5, 0.2381], ["C", 0.5, 0.8333, 0.2381], ["C", 0.5, 0.3333, 0.2381], ["C", 0.6667, 0.6667, 0.2381], ["C", 0.8333, 0.0, 0.2381], ["C", 0.6667, 0.1667, 0.2381], ["C", 0.8333, 0.5, 0.2381], ["C", 0.0, 0.8333, 0.2381], ["C", 0.0, 0.3333, 0.2381], ["H", 0.1667, 0.6667, 0.2619], ["H", 0.3333, 0.0, 0.2619], ["H", 0.1667, 0.1667, 0.2619], ["H", 0.3333, 0.5, 0.2619], ["H", 0.5, 0.8333, 0.2619], ["H", 0.5, 0.3333, 0.2619], ["H", 0.6667, 0.6667, 0.2619], ["H", 0.8333, 0.0, 0.2619], ["H", 0.6667, 0.1667, 0.2619], ["H", 0.8333, 0.5, 0.2619], ["H", 0.0, 0.8333, 0.2619], ["H", 0.0, 0.3333, 0.2619], ["O", 0.8067, 0.1106, 0.8333], ["O", 0.92, 0.9176, 0.7959], ["O", 0.329, 0.1405, 0.9614], ["O", 0.1929, 0.5338, 0.6919], ["O", 0.0381, 0.2154, 0.704], ["O", 0.1457, 0.8323, 0.9627], ["Al", 0.0519, 0.9282, 0.8216], ["In", 0.0298, 0.4542, 0.8911], ["O", 0.0887, 0.0984, 0.9135], ["Al", 0.5072, 0.4228, 0.8383], ["Al", 0.628, 0.2798, 0.8814], ["O", 0.1698, 0.1284, 0.7518], ["Al", 0.6593, 0.6222, 0.8786], ["O", 0.5938, 0.0173, 0.7434], ["O", 0.1932, 0.6291, 0.8024], ["O", 0.7391, 0.0061, 0.6956], ["Al", 0.9076, 0.3109, 0.8372], ["O", 0.7862, 0.293, 0.8668], ["O", 0.8586, 0.1583, 0.7519], ["O", 0.0165, 0.0257, 0.9636], ["Al", 0.096, 0.4866, 0.7779], ["O", 0.5202, 0.5993, 0.8539], ["O", 0.5976, 0.426, 0.8753], ["Al", 0.4005, 0.9499, 0.8856], ["O", 0.8494, 0.1787, 0.6463], ["O", 0.6488, 0.3096, 0.6483], ["O", 0.6164, 0.6571, 0.9132], ["O", 0.048, 0.3106, 0.8596], ["O", 0.4917, 0.4801, 0.9634], ["Al", 0.4965, 0.404, 0.7093], ["O", 0.8547, 0.6668, 0.9639], ["In", 0.6539, 0.4237, 0.7803], ["O", 0.8432, 0.1786, 0.9642], ["O", 0.3344, 0.1267, 0.6482], ["O", 0.8372, 0.3146, 0.7011], ["Al", 0.0905, 0.6835, 0.734], ["O", 0.0229, 0.8295, 0.9156], ["In", 0.8177, 0.4942, 0.6768], ["O", 0.4608, 0.8937, 0.7991], ["O", 0.7979, 0.6542, 0.6469], ["O", 0.6727, 0.8357, 0.6454], ["Al", 0.4347, 0.8732, 0.7584], ["O", 0.2171, 0.0059, 0.8017], ["Al", 0.0511, 0.0672, 0.7199], ["Al", 0.6433, 0.6704, 0.6666], ["O", 0.8387, 0.7254, 0.868], ["O", 0.1385, 0.9937, 0.7008], ["O", 0.461, 0.2907, 0.8078], ["Al", 0.8896, 0.815, 0.7625], ["O", 0.509, 0.7111, 0.6854], ["Al", 0.8428, 0.3145, 0.7409], ["O", 0.2017, 0.3713, 0.6464], ["Al", 0.1565, 0.9788, 0.6638], ["O", 0.2885, 0.8595, 0.8539], ["Al", 0.875, 0.6187, 0.8428], ["Al", 0.1816, 0.3956, 0.7149], ["O", 0.0547, 0.0197, 0.8555], ["Al", 0.6398, 0.8322, 0.9225], ["In", 0.2953, 0.3165, 0.7789], ["Al", 0.2161, 0.528, 0.9403], ["O", 0.8052, 0.9369, 0.9004], ["O", 0.9187, 0.2591, 0.916], ["Al", 0.004, 0.6702, 0.9382], ["O", 0.5053, 0.0098, 0.9644], ["Al", 0.3351, 0.5056, 0.8721], ["O", 0.5228, 0.0008, 0.6442], ["Al", 0.8159, 0.3235, 0.9425], ["O", 0.1658, 0.8242, 0.6475], ["Al", 0.4997, 0.1436, 0.6675], ["Al", 0.1443, 0.6417, 0.6683], ["Al", 0.9685, 0.9276, 0.8918], ["In", 0.7604, 0.0869, 0.8807], ["Al", 0.3394, 0.532, 0.6682], ["O", 0.9791, 0.4829, 0.9642], ["O", 0.2774, 0.6134, 0.8539], ["O", 0.5785, 0.7903, 0.7538], ["In", 0.9154, 0.1199, 0.7933], ["O", 0.6723, 0.2908, 0.7509], ["O", 0.0296, 0.754, 0.8252], ["O", 0.3281, 0.0065, 0.9149], ["O", 0.7103, 0.5072, 0.8236], ["In", 0.4122, 0.6934, 0.8166], ["O", 0.3434, 0.4137, 0.6994], ["Al", 0.5226, 0.1221, 0.7278], ["O", 0.8774, 0.9307, 0.7358], ["O", 0.9812, 0.5008, 0.7505], ["In", 0.6696, 0.5182, 0.9407], ["O", 0.3062, 0.6643, 0.6452], ["O", 0.2567, 0.4732, 0.9066], ["O", 0.3347, 0.6585, 0.9638], ["O", 0.1277, 0.2151, 0.8099], ["O", 0.1478, 0.3423, 0.961], ["O", 0.0209, 0.9954, 0.646], ["O", 0.5476, 0.9133, 0.8983], ["O", 0.1316, 0.6211, 0.9208], ["Al", 0.7248, 0.9688, 0.7352], ["O", 0.5008, 0.2442, 0.702], ["Al", 0.1375, 0.2151, 0.8492], ["O", 0.6657, 0.8429, 0.9607], ["Al", 0.1577, 0.99, 0.9374], ["O", 0.4928, 0.5296, 0.6455], ["O", 0.3801, 0.0286, 0.7544], ["O", 0.4868, 0.0106, 0.694], ["O", 0.5002, 0.1165, 0.8627], ["O", 0.7364, 0.645, 0.7658], ["Al", 0.4669, 0.1137, 0.9414], ["Al", 0.8752, 0.1838, 0.6838], ["Al", 0.1581, 0.6863, 0.8376], ["O", 0.4531, 0.5485, 0.7949], ["O", 0.1841, 0.4133, 0.755], ["O", 0.6225, 0.2145, 0.9174], ["O", 0.489, 0.4335, 0.7489], ["O", 0.952, 0.3506, 0.7998], ["O", 0.9853, 0.5348, 0.8512], ["O", 0.3216, 0.345, 0.8551], ["Al", 0.5601, 0.6225, 0.7617], ["O", 0.0289, 0.6557, 0.6968], ["O", 0.8408, 0.4945, 0.9197], ["In", 0.4062, 0.037, 0.8207], ["O", 0.0518, 0.8122, 0.7539], ["Al", 0.5695, 0.9023, 0.6746], ["Al", 0.2065, 0.9887, 0.7619], ["Al", 0.0086, 0.1732, 0.9406], ["O", 0.2672, 0.7389, 0.7445], ["O", 0.6597, 0.5498, 0.6948], ["O", 0.6713, 0.3299, 0.9655], ["O", 0.993, 0.5165, 0.646]]}, "definitions": "The barrier for holes is the channel's valence edge less the insulator's, and that for electrons is the insulator's conduction edge less the channel's. By our own rule, the glass's valence edge passes over one filled level for every 20 anions, which in oxides usually puts it 0.2 to 0.7 eV under the highest, and with nitrogen can put it further. Its conduction edge passes over up to as many empty levels that are spread over fewer than ten atoms.", "run_times": ["r²SCAN and HSE06 on the channel's crystal (8 atoms): 8 s on 16 vCPUs (Intel Xeon).", "melt, quench and vibrations of the glass with PET-MAD, 6 runs (125 atoms): 2,620 to 3,454 s each on 4 vCPUs (AMD EPYC).", "r²SCAN relaxation of the glass in the DFT code, 6 runs (125 atoms): 129 to 639 s each on 16 vCPUs (AMD EPYC, Intel Xeon).", "levels of the glass in the DFT code, once with HSE06 and twice with dielectric-dependent PBE0, 6 runs (125 atoms): 150 to 293 s each on 16 vCPUs (AMD EPYC, Intel Xeon).", "melt and quench of the insulator on the channel with PET-MAD, 10 runs (295 atoms): 730 to 3,241 s each on 16 vCPUs (AMD EPYC, Intel Xeon).", "r²SCAN relaxation of the stack in the DFT code, 10 runs (391 atoms): 128 to 475 s each on 16 vCPUs (AMD EPYC, Intel Xeon)."]}